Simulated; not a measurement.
{"what": "Modifying a surface, as before an etch: added HF, on a rearranged form of fluorinated α-Al₂O₃(1-102), with terminal F and bridging F", "coverage": "8 HF molecules in the cell, which is 6.6 per nm², or 8/5 for each (1×1) cell of the unreconstructed face", "series": "The coverage changes, through 1, 2, 4, 6 and 8 in the cell.", "method": "Plane-wave PAW DFT in our DFT code, with a smooth cutoff centred on 570 eV, a Γ-centred 2×2 mesh, a dipole correction, and Gaussian smearing of 0.02 eV, extrapolated to zero. Slabs and gases were relaxed in r²SCAN+rVV10. RPBE, rev-vdW-DF2 and HSE06 are single points on the r²SCAN+rVV10 structures and lattice, and of those only rev-vdW-DF2 has dispersion. The cell keeps the untreated lattice, so a modified layer can be strained. Energies have no zero-point, thermal or spin–orbit terms, and none is a barrier. Each slab's energy had a search for lower electronic states, spin-polarised ones included (a lighter one in HSE06). Each gas is the lowest of a few shapes, in each functional's own lowest spin, which needn't be the measured ground state.", "starting_surface": "Al₆₀F₄₀O₇₀, over 121.7 Å². The slab was cut from the bulk crystal, with 3 layers of five planes, of which the lowest is held. Some of the top layer's O were each exchanged for two F, at places that were sought with the learned potential PET-MAD and ranked in r²SCAN+rVV10. Its back has the same ending, which is held too. All that, and any count in its name, describes the surface as it was first made. A further search with nothing added, on learned potentials and then in DFT, found a rearranged form, which is the start here. Its energy against the first, in eV a cell, is -1.62 in r²SCAN+rVV10, -2.88 in RPBE and -1.61 in rev-vdW-DF2. Back bonds broken: 20 Al–O and 15 Al–F. New ones: none. Atoms other than H, N, O, S and halogens that lie over 1.2 Å from the first places that they best match: 5 Al (up to 1.4 Å). A real surface needn't have this form.", "search": "Basin hopping with short anneals, on the learned potentials PET-MAD-XS and PET-MAD-S (1.6), which have no spin, tried 14,885 structures, with the added atoms on the surface, in its bonds and beneath it. From the lowest, 200 more were tried on another learned potential. The lowest from a search that began on the surface as it was first made was a start and a candidate too. The lowest structures at a neighbouring coverage (after a further search) were also tried here, first on a learned potential. The structure shown was missed by this coverage's own search, and found by a further search from a neighbouring coverage's lowest. The surface's own atoms could move, but none was added or lost. A structure didn't count if a molecule had come off (but for a hydride that hydrogen bonds hold), if two like added atoms had bonded, if one lay among the held atoms, or if it stood over 6 Å above the starting top. DFT calculated 31 of them and relaxed 22, with PET-MAD-S choosing the optimiser's steps. The lowest in this cell needn't be the real surface's form, nor one that it can reach.", "known_errors": "This surface's values haven't been checked against measurements. On elemental metals, r²SCAN+rVV10 overbound 14 measured adatoms by a mean 12% of their bonds (0.41 eV), and RPBE erred by 5%. Against nine measured enthalpies of reactions among main-group gases, the bare electronic energies were off by a mean 2% (0.16 eV) in r²SCAN+rVV10, 8% in RPBE, 5% in rev-vdW-DF2 and 2% in HSE06. Against four of tungsten's fluorides, which also lack spin–orbit coupling, r²SCAN+rVV10 overbound by a mean 7% (0.9 eV). Removal energies haven't been checked against measurements, and aren't etch rates. They can jump by several eV between coverages, with how well the hole heals. Of about 1,600 whose remaining atoms another calculation also reached, a fifth were over 10% lower with the rest in its lowest known form. RPBE's removal energies can be far below the others'. In one test each on Si, TiN and HfO₂, relaxing the slabs in RPBE at its own volume raised them by 1, 5 and 19% (up to 0.65 eV), which closed under a fifth of that difference. A second search, twice as hard and from another seed, ended over 0.05 eV a cell above or below the first in 3 of 78 plain overlayers, and in 33 of 76 rebuilt layers. Those 33 differed by a median 3% of the mean reaction energy (0.04 eV), and four by over 10%. On the same structures and one k-point, VASP differed from our DFT code by a mean 0.7% in both 173 reaction energies (0.01 eV) and 100 removal energies (0.03 eV). Lower structures can still have been missed. A rebuilt layer's shift of levels depends on the structure that its search ended in, which all the methods share. In 76 such layers a second search moved it by a mean 22% (0.24 eV) in r²SCAN+rVV10, and by up to 2 eV, with a change of sign. It moved 78 plain overlayers' shifts by a mean 4%, and seven of those by 0.05 to 0.5 eV. ", "lowest_structure_in_r²SCAN+rVV10": "Back bonds broken in the cell: 21 (10 of them to the starting surface's bridging OH, NHₓ or F). Added atoms that lie beneath a neighbour, other than H on N, O or a halogen: 1. Atoms other than H, N, O, S and halogens that lie over 1.2 Å from the starting places that they best match: 10 Al (up to 5.8 Å; 3 lifted by over 1.5 Å, and at most 2.7). With so many moved, another matching of the atoms could give far fewer broken and new bonds. Still whole: 2 of the 8 HF. New bonds among the surface's own atoms: 17 Al–O and 9 Al–F. These changes count from the rearranged start. Of the back bonds of the surface as it was first made it breaks fewer (19), so some may only undo that rearrangement. Formed, and still on the surface: 1 H₂O (1 bonded to an atom of the surface) and 1 H₃O⁺.", "reaction_energies_eV (negative is downhill)": [{"reaction": "HF(g) → HF(surface, split or whole)", "mean_from_the_starting_surface": {"r²SCAN+rVV10": -1.47, "RPBE": -0.88, "rev-vdW-DF2": -1.28, "HSE06": -1.2}, "methods_on_its_sign": "they agree", "mean_from_6_to_8_in_the_cell": {"r²SCAN+rVV10": -1.09, "RPBE": -0.57, "rev-vdW-DF2": -0.95, "HSE06": -0.85}}], "taking_off_an_atom": {"about": "The energy to take one atom of the surface into the gas, alone or with ligands from within 5 Å. PET-MAD-S ranked up to 12 unlike atoms that have enough within that reach, mostly with only their own and the nearest others, and DFT relaxed what the easiest of those left behind. That had no further search, so each value is an upper bound on its reaction's energy in this cell. A lone atom was taken from a modified site. Bonds and moves are net changes, since a like atom can drop into the hole. Only these products were tried.", "from_this_surface": [{"leaves_as": "AlF₃(g)", "its_unpaired_electrons_in_r²SCAN+rVV10": 0, "energy_eV": {"r²SCAN+rVV10": 3.57, "RPBE": 2.11, "rev-vdW-DF2": 3.03, "HSE06": 2.92}, "methods_on_the_sign": "they agree", "bonds_cut": {"Al–O": 1, "Al–F": 3}, "net_bonds_gained_by_the_rest": {"Al–O": 1, "F–H": -1}, "its_ligands": "It had 3 of its 3 ligands already.", "atoms_tried": 3, "largest_move_of_the_rest_Å": 2.82}, {"leaves_as": "H₂O(g)", "its_unpaired_electrons_in_r²SCAN+rVV10": 0, "energy_eV": {"r²SCAN+rVV10": 1.49, "RPBE": 0.87, "rev-vdW-DF2": 1.31, "HSE06": 1.25}, "methods_on_the_sign": "they agree", "bonds_cut": {"Al–O": 1}, "its_ligands": "It had 2 of its 2 ligands already.", "atoms_tried": 2, "largest_move_of_the_rest_Å": 0.85, "with_the_rest_in_its_lowest_known_form": {"about": "Another calculation reached a lower structure of the remaining atoms, by taking H₂O off the surface with added HF (8 in the cell), in another structure of that surface. Getting there from this one may take several hops, which weren't calculated.", "energy_eV": {"r²SCAN+rVV10": 1.31, "RPBE": 0.93, "rev-vdW-DF2": 1.21, "HSE06": 1.18}}}]}, "the_modified_layer": {"about": "All in r²SCAN+rVV10, as means over each group. For the surface's own atoms, two numbers are the values before and after the modification. Bonds are judged by distance. A back bond joins two of the starting surface's atoms, other than H and terminal groups, and counts as broken once it's 25% longer or another atom has gone into it. ICOHP (more negative for a stronger covalent bond, and not a bond energy) and the bond order ICOBI come from our DFT code's own, still provisional projection, and compare only between bonds of the same elements. Bader's charges are left out where their basins are in doubt. Löwdin's depend on the projection, and show only trends. The starting surface already has atoms like the added ones, so which count as added, here and in the structure, goes only by matching their places, and differs from the net change. That also counts any contact that has only slipped across our limit for a bond, with hardly a move.", "added_atoms": [{"atoms": "3 F, bonded to 1 Al", "height_over_those_Å": 0.88, "Bader_charge_e": -0.86, "Löwdin_charge_e": -0.54, "F–Al": {"length_Å": 1.696, "range_Å": [1.67, 1.72], "ICOHP_eV": -7.02, "ICOBI": 0.54}}, {"atoms": "2 F, bonded to 1 Al and 1 H", "height_over_those_Å": 0.72, "Bader_charge_e": -0.81, "Löwdin_charge_e": -0.44, "F–Al": {"length_Å": 1.811, "ICOHP_eV": -5.37, "ICOBI": 0.39}, "F–H": {"length_Å": 1.139, "ICOHP_eV": -5.55, "ICOBI": 0.39}}, {"atoms": "2 F, bonded to 2 Al", "height_over_those_Å": 0.2, "Bader_charge_e": -0.9, "Löwdin_charge_e": -0.46, "F–Al": {"length_Å": 1.817, "range_Å": [1.76, 1.87], "ICOHP_eV": -5.26, "ICOBI": 0.38}}, {"atoms": "1 F, bonded to 2 Al, with at least one of those over 0.6 Å above it", "height_over_those_Å": -0.61, "Bader_charge_e": -0.89, "Löwdin_charge_e": -0.49, "F–Al": {"length_Å": 1.822, "ICOHP_eV": -5.06, "ICOBI": 0.35}}, {"atoms": "6 H, bonded to 1 O", "height_over_those_Å": -0.02, "Bader_charge_e": 0.67, "Löwdin_charge_e": 0.44, "H–O": {"length_Å": 0.994, "range_Å": [0.96, 1.01], "ICOHP_eV": -8.84, "ICOBI": 0.7}}, {"atoms": "2 H, bonded to 2 F", "height_over_those_Å": 0.07, "Bader_charge_e": 0.75, "Löwdin_charge_e": 0.47, "H–F": {"length_Å": 1.137, "range_Å": [1.07, 1.2], "ICOHP_eV": -5.64, "ICOBI": 0.39}}], "net_change_in_the_count_of_F_atoms, by_their_bonds_to_atoms_other_than_H": {"F with 1": 4, "F with 2": -1, "F with 3": 5}, "lowest_and_highest_added_atom_over_the_starting_top_Å": [-2.81, 2.98], "mean_distance_to_the_nearest_like_added_atom_Å": {"H": 2.52, "F": 2.93}, "the_surface's_atoms": [{"atoms": "2 Al, bonded to 1 F of the added atoms", "rise_Å": 0.08, "Bader_charge_e": [2.59, 2.62], "change_of_Löwdin_charge_e": -0.01, "back_bonds_an_atom": {"before": 4.5, "kept": 4.0, "broken": 0.5, "new": {"O": 0.5}}, "kept_back_bonds": {"to": "F, O", "length_Å": [1.829, 1.9], "ICOHP_eV": [-5.54, -4.81], "ICOBI": [0.485, 0.403]}}, {"atoms": "1 lifted Al, bonded to 2 F of the added atoms", "rise_Å": 2.74, "Bader_charge_e": [2.62, 2.64], "change_of_Löwdin_charge_e": 0.08, "back_bonds_an_atom": {"before": 5.0, "kept": 2.0, "broken": 3.0, "new": {"F": 1.0}}, "kept_back_bonds": {"to": "F, O", "length_Å": [1.804, 1.826], "ICOHP_eV": [-5.32, -5.21], "ICOBI": [0.429, 0.429]}}, {"atoms": "1 lifted Al, bonded to 3 F of the added atoms", "rise_Å": 2.15, "Bader_charge_e": [2.62, 2.66], "change_of_Löwdin_charge_e": 0.04, "back_bonds_an_atom": {"before": 5.0, "kept": 2.0, "broken": 3.0, "new": {"F": 1.0}}, "kept_back_bonds": {"to": "F", "length_Å": [1.814, 1.845], "ICOHP_eV": [-5.14, -4.87], "ICOBI": [0.391, 0.351]}}, {"atoms": "1 lifted Al, bonded to 4 F of the added atoms", "rise_Å": 2.56, "Bader_charge_e": [2.62, 2.65], "change_of_Löwdin_charge_e": 0.04, "back_bonds_an_atom": {"before": 5.0, "kept": 2.0, "broken": 3.0}, "kept_back_bonds": {"to": "F", "length_Å": [1.814, 1.839], "ICOHP_eV": [-5.14, -5.0], "ICOBI": [0.391, 0.353]}}, {"atoms": "2 F, bonded to 1 H of the added atoms", "rise_Å": 0.55, "Bader_charge_e": [-0.89, -0.82], "change_of_Löwdin_charge_e": 0.02, "back_bonds_an_atom": {"before": 2.0, "kept": 1.0, "broken": 1.0}, "kept_back_bonds": {"to": "Al", "length_Å": [1.817, 1.797], "ICOHP_eV": [-5.06, -5.68], "ICOBI": [0.383, 0.402]}}, {"atoms": "1 O, bonded to 1 H of the added atoms", "rise_Å": -0.47, "Bader_charge_e": [-1.71, -1.47], "change_of_Löwdin_charge_e": 0.13, "back_bonds_an_atom": {"before": 3.0, "kept": 1.0, "broken": 2.0, "new": {"Al": 1.0}}, "kept_back_bonds": {"to": "Al", "length_Å": [1.752, 1.856], "ICOHP_eV": [-6.53, -5.54], "ICOBI": [0.586, 0.472]}}, {"atoms": "1 lifted O, bonded to 2 H of the added atoms", "rise_Å": 3.75, "Bader_charge_e": [-1.71, -1.31], "change_of_Löwdin_charge_e": 0.22, "back_bonds_an_atom": {"before": 3.0, "kept": 1.0, "broken": 2.0}, "kept_back_bonds": {"to": "Al", "length_Å": [1.822, 1.898], "ICOHP_eV": [-5.21, -4.68], "ICOBI": [0.437, 0.422]}}, {"atoms": "1 lifted O, bonded to 3 H of the added atoms", "rise_Å": 4.22, "Bader_charge_e": [-1.71, -1.25], "change_of_Löwdin_charge_e": 0.32, "back_bonds_an_atom": {"before": 3.0, "kept": 0.0, "broken": 3.0}}], "broken_back_bonds_in_the_cell": 21, "held_by_hydrogen_bonds_alone": {"H₃O⁺": 1}}, "levels_eV": {"about": "The edges are the highest filled and lowest empty levels on the mesh, from the vacuum over the top face. The whole slab's are often states of its untreated back, so the upper half's take only levels with a third or more of their weight above about the starting slab's middle, and can jump by 1 eV or more as a level crosses that share. They are a thin slab's, which may be surface states, and aren't the bulk's ionisation energy or electron affinity.", "edges": {"r²SCAN+rVV10": {"before": {"whole_slab": [-7.8, -2.03], "upper_half": [-8.48, -2.03]}, "after": {"whole_slab": [-7.38, -1.45], "upper_half": [-7.91, -1.45]}}, "HSE06": {"before": {"whole_slab": [-8.93, -1.86], "upper_half": [-9.41, -1.86]}, "after": {"whole_slab": [-8.5, -1.39], "upper_half": [-8.82, -1.39]}}}, "rise_of_the_vacuum_level_over_the_held_atoms'_potential": {"r²SCAN+rVV10": -0.43, "RPBE": -0.41, "rev-vdW-DF2": -0.43, "HSE06": -0.43}}, "other_structures": {"others_that_r²SCAN+rVV10_relaxed_to_within_0.01_to_0.2_eV_a_cell": 2, "some_with_other_sites_or_bonds (which needn't be the next lowest)": [{"r²SCAN+rVV10_energy_above_this_one_eV_a_cell": 0.04, "added_atoms": "6 H bonded to 1 O; 4 F bonded to 2 Al; 2 F bonded to 1 Al; 2 F bonded to 1 Al and 1 H; 2 H bonded to 2 F. Broken bonds of the surface's own: 22. New ones: 26."}, {"r²SCAN+rVV10_energy_above_this_one_eV_a_cell": 0.51, "added_atoms": "6 H bonded to 1 O; 3 F bonded to 1 Al; 3 F bonded to 2 Al; 2 F bonded to 1 Al and 1 H; 2 H bonded to 2 F. Broken bonds of the surface's own: 21. New ones: 27."}, {"r²SCAN+rVV10_energy_above_this_one_eV_a_cell": 0.56, "added_atoms": "5 H bonded to 1 O; 3 F bonded to 1 Al and 1 H; 3 H bonded to 2 F; 2 F bonded to 1 Al; 2 F bonded to 2 Al; 1 F bonded to 2 Al, with at least one of those over 0.6 Å above it. Broken bonds of the surface's own: 18. New ones: 23."}]}, "structure": {"about": "Relaxed in r²SCAN+rVV10, in Cartesian Å, and without its 90 deepest atoms.", "cell": [[10.798, 0.0, 0.0], [0.674, 11.272, 0.0], [0.0, 0.0, 31.0]], "added": ["F 0.15 0.14 17.10", "F 11.26 7.87 17.04", "H 10.16 7.63 16.89", "F 9.08 7.47 16.54", "H 9.58 1.90 16.43", "H 4.11 8.58 16.25", "F 2.90 7.75 16.16", "H 5.75 8.92 16.04", "F 7.16 8.67 15.52", "F 1.36 9.69 15.35", "H 4.64 9.49 15.08", "H 9.71 2.09 14.85", "H 1.48 5.41 14.66", "F 10.51 8.07 14.64", "H 3.90 1.68 11.94", "F 6.45 3.77 11.31"], "others": ["O 4.82 9.28 16.05", "F 9.56 9.98 15.89", "Al 10.95 11.01 15.63", "O 9.46 1.45 15.58", "Al 1.34 7.86 15.46", "F 1.05 6.05 15.42", "Al 8.79 8.45 15.05", "F 10.31 0.00 13.84", "F 1.97 4.70 13.83", "F 10.30 3.07 13.83", "F 8.47 7.08 13.82", "F 1.98 7.68 13.74", "F 8.60 9.65 13.69", "F 4.38 9.47 13.65", "F 8.80 4.71 12.46", "F 10.69 6.57 12.44", "F 4.46 7.02 12.42", "F 8.44 2.03 12.42", "F 2.10 2.49 12.41", "F 6.96 11.24 12.41", "F 4.04 4.18 12.39", "F 6.51 8.70 12.39", "F 2.24 10.96 12.37", "F 11.21 9.14 12.37", "Al 9.88 3.18 12.17", "Al 2.28 4.31 12.15", "Al 4.67 8.77 12.13", "Al 8.87 6.65 12.12", "Al 11.31 11.18 12.08", "Al 1.57 7.74 12.04", "Al 8.09 9.95 12.03", "O 0.52 4.13 11.50", "O 9.58 10.87 11.48", "O 2.21 6.09 11.47", "O 10.64 1.59 11.46", "O 8.87 8.36 11.44", "O 2.96 8.70 11.42", "O 7.26 6.34 11.40", "O 4.67 1.83 11.38", "F 4.74 10.48 11.35", "Al 4.67 3.58 10.75", "Al 5.53 0.33 10.74", "Al 8.63 1.34 10.71", "Al 7.79 4.71 10.69", "Al 1.39 2.29 10.68", "Al 3.82 6.73 10.67", "Al 2.78 10.38 10.65", "Al 0.41 5.72 10.63", "Al 6.98 7.92 10.61", "Al 10.31 9.14 10.60", "O 8.96 3.23 10.38", "O 0.63 7.68 10.36", "O 7.21 9.90 10.36", "O 2.75 3.61 10.35", "O 5.18 8.08 10.35", "O 9.43 5.88 10.35", "O 0.95 10.37 10.33", "O 2.31 0.85 10.23", "O 4.76 5.34 10.22", "O 6.95 1.29 10.22", "O 9.44 1.00 9.02", "O 0.68 2.80 9.02", "O 3.11 7.28 9.01", "O 3.50 9.98 8.99", "O 4.86 0.52 8.99", "O 1.10 5.49 8.98", "O 5.27 3.22 8.98", "O 9.69 9.57 8.97", "O 7.29 5.06 8.97", "O 7.71 7.73 8.96", "Al 9.66 2.90 8.67", "Al 2.18 4.00 8.65", "Al 4.57 8.52 8.63", "Al 7.87 9.67 8.63", "Al 8.79 6.27 8.63", "Al 3.06 0.64 8.62", "Al 1.31 7.40 8.62", "Al 11.19 10.83 8.61", "Al 6.34 1.77 8.61", "Al 5.46 5.12 8.60"]}, "run_times": ["r²SCAN+rVV10 relaxation of the starting surface in our DFT code, with other functionals' single points, 2 runs (170 atoms): 555 to 664 s each on 16 vCPUs (AMD EPYC).", "r²SCAN+rVV10 relaxations of a gas in our DFT code, with other functionals' single points, 3 runs (2 to 4 atoms): 85 to 1,851 s each on 8 vCPUs (AMD EPYC).", "relaxations with the treatment undone, on the learned potential PET-MAD-S (1.6): 60 s on 16 vCPUs (AMD EPYC 9755).", "HSE06 single points in our DFT code, from r²SCAN+rVV10's states, 2 runs (170 to 186 atoms): 44 to 109 s each on one H100.", "basin hopping on the learned potentials PET-MAD-XS and PET-MAD-S (1.6), 6 runs (186 atoms): 9,027 to 14,177 s each on 16 vCPUs (AMD EPYC, Intel Xeon).", "random changes to structures, with no calculation: 10 s on 4 vCPUs (Intel Xeon).", "relaxations with a learned potential, and not DFT, 4 runs (186 atoms): 2 to 40 s each on one shared H100.", "r²SCAN+rVV10 relaxations of a coverage's candidates in our DFT code, with other functionals' single points, 4 runs (186 atoms): 1,061 to 3,540 s each on 16 vCPUs (AMD EPYC 9755, Intel Xeon).", "r²SCAN+rVV10 relaxations of the surfaces that products leave behind, in our DFT code, with other functionals' single points (182 atoms): 3,252 s on 16 vCPUs (AMD EPYC 9755)."]}